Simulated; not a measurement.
{"formula": "YB", "space_group": "Pnma", "property": "orbital make-up of the electronic states", "method": {"name": "r²SCAN, with Löwdin's projections of the states", "program": "our DFT code", "known_error": "In our tests on 61 crystals, our DFT code and VASP agreed within 0.05 eV on a centre and 1 point on a share nine times in ten, but another choice of orbitals often changes a share by 10 to 60% of itself, and typically moves a centre by 0.1 eV, or by 0.3 for an early metal's d and 0.7 for a metal's p."}, "notes": ["Our DFT code projects the states on free atoms' orbitals, made orthogonal by Löwdin's method, and our own script averages over energy, so counts and shares are approximate.", "A shell's centre is the mean energy of the middle 80% of its filled states, over all its element's atoms, and its marks are the means around their 10% and 90% points. Its count includes its share of the bonds, so a formally empty shell has one too.", "Energies are from the Fermi level, and states are counted down to −17 eV. A shell may have gaps between its marks, so its centre is a mean and needn't be a level. Weight in a distant band can pull a mark far out, and the centre too.", "Densities of states are of both spins, and are converged to about 5%, except beside narrow peaks and in dips. Those at the Fermi level are averaged over about 0.1 eV, so beside a steep edge they take in its tail.", "The rest of the states lies in shells that aren't named, such as most elements' outer s, or in no orbital, as between the atoms. Most metals' empty p shells aren't projected on, so their neighbours' counts and shares take in part of that weight.", "The d shell of Y is wide enough to take in part of the neighbours' states, so its weight in the filled states and at the Fermi level can be too high."], "caution": "The crystal's structure or ground state is in some doubt; see the notes after the results.", "values": {"filled_shells": {"Y 4d": {"electrons_per_atom": 1.9, "centre_eV": -1.88, "lower_mark_eV": -6.4, "upper_mark_eV": -0.4}, "B 2p": {"electrons_per_atom": 2.6, "centre_eV": -3.26, "lower_mark_eV": -7.3, "upper_mark_eV": -0.9}}, "states_at_the_fermi_level_per_eV_per_atom": 0.24, "mean_states_per_eV_per_atom_in_ranges_from_the_fermi_level": {"−1.5 to 0 eV": 0.55, "−0.3 to 0 eV": 0.23, "0 to 0.3 eV": 0.64, "0 to 1.5 eV": 0.61}, "shares_at_the_fermi_level_percent": {"Y 4d": 66, "B 2p": 24, "the rest": 10}, "states_at_the_fermi_level_per_eV_per_atom_of_its_element": {"Y 4d": 0.31, "B 2p": 0.11}}, "structure": {"cell": {"a": 7.482, "b": 5.824, "c": 6.731}, "sites": [["Y", "4c", 0.0944, 0.25, 0.1944], ["Y", "4c", 0.1972, 0.25, 0.6965], ["B", "8d", 0.0812, 0.6027, 0.4923]], "relaxed_in": "r²SCAN", "starting_structure": "a calculated one from the Alexandria database"}, "ground_state": {"method": "r²SCAN", "program": "our DFT code", "energy_above_hull_meV_per_atom": 52, "magnetic_order": "antiferromagnetic"}, "notes_on_the_results": {"notes": ["Within 1.5 eV of the Fermi level the density of states, per eV and atom and averaged over about 0.1 eV, is highest (0.76) at −0.80 eV. Within 1.5 eV of the Fermi level it is lowest (0.20) at −0.10 eV.", "The remaining notes are on the crystal's structure and ground state.", "Another structure of this formula, one from Alexandria in space group Cmcm, lies 34 meV per atom below the crystal.", "Only some starts reach its moments, and DFT often gives such a metal moments that the real one lacks, so this one's may not be real."]}, "run_times": {"this_property": ["Our DFT code, r²SCAN single point with density of states, 2 runs (16 atoms, 180 k-points, 990-point k-mesh for the density of states, spin-polarised): 2.5 to 2.9 min each on 16 vCPUs (AMD EPYC)."]}}